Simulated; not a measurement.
{"material": "amorphous SiO₂/largely crystalline HfO₂ with an oxide layer of 75% Ge and 25% Pa", "family": "dipole layers between amorphous silica and largely crystalline hafnia", "design": {"dopant": "Pa", "codopant": "Ge", "share": 75}, "added_cations_1e14_per_cm2": {"Ge": 5.44, "Pa": 1.81}, "method": "Learned potentials made this structure. NEP89 quenched the two films, and PET-MAD relaxed them, and then, with every mass set to 25 u, melted the middle of the stack at 5000 K, held it at 3200 K for 4.5 ps, cooled it to 1400 K in 9 ps and then to 100 K, and relaxed it. r²SCAN at 500 eV (PAW, Γ point, dipole correction) then relaxed it for up to 12 steps, towards 0.12 eV/Å. Atoms tagged 0 stayed where the potentials put them, and those tagged 2 moved as one body. The undoped stacks' and crystalline oxides' values were calculated beforehand in the DFT code, with the same PAW files. A threshold shift is the vacuum step of a blank, which is the same stack with a layer of HfO₂, less this stack's.", "check_against_measurements": "This method missed its check: for six elements, differences between mean shifts were 0.32 V off, where 0.25 was allowed and predicting no change gives 0.44. That supports a large change's direction, and not its size. The other quantities are unchecked. No measured shift was compared for Ge. No measured shift was compared for Pa.", "limits": "There is no silicon channel, gate metal or fixed charge, and the layer was put at the interface by hand. The potentials have no explicit long-range electrostatics. PET-MAD's energies favour large dipoles more than r²SCAN's do, so it probably exaggerates differences between layers. The slab's free faces can set its gap. The melt's height is fixed by an assumed volume for each oxide, which the added thickness mostly repeats.", "note": "This is one small glass. Its step scatters from glass to glass by 0.6 to 1.2 V, depending on the layer, so only the mean of many is a prediction. A state's shares are as the DFT code divides it among the atoms, and another division would give other shares.", "zero_of_the_shifts": "The blank only adds HfO₂ to HfO₂, which should shift nothing, yet its vacuum step lies 0.26 ± 0.05 V from that of the stack with no layer, for an unknown cause. So the zero of these shifts is unsure by about that much, and those from the blank were mostly more negative than the measured ones. This layer's mean shift is negative from the blank and positive from the stack with no layer, so the calculation doesn't show which way it moves a threshold.", "threshold_shift_of_all_cells_V": {"mean": -0.126, "standard_error": 0.066, "cells": 125, "mean_from_the_stack_with_no_layer": 0.135}, "r2SCAN": {"vacuum_step_hafnia_less_silica_eV": -1.034, "slab_gap_eV": 2.841, "highest_filled_state_shares": {"Si": 0.0, "O": 0.95, "Hf": 0.05, "Ge": 0.0, "Pa": 0.0}, "lowest_empty_state_shares": {"Si": 0.0, "O": 0.1, "Hf": 0.0, "Ge": 0.0, "Pa": 0.89}, "threshold_shift_V": -0.831, "largest_force_left_eV_per_angstrom": 0.257, "dopants": {"Ge": {"effective_coordination_number": 4.12, "oxygen_bond_angstrom": 1.771, "share_of_its_oxygens_on_Si": 0.41, "share_of_its_oxygens_on_Hf": 0.55}, "Pa": {"effective_coordination_number": 5.68, "oxygen_bond_angstrom": 2.196, "share_of_its_oxygens_on_Si": 0.42, "share_of_its_oxygens_on_Hf": 0.67}}, "Si_O_Si_bridges": 40, "oxygens_on_one_Si": 16, "O_O_bonds": 0}, "structure_from_the_learned_potentials": {"cell_angstrom": [10.5, 10.5, 29.0], "elements": "Si O O O O Si O Si O O O O O O O O Si O O O O Si Si O Si Si Si Si O O O O O O O O O Si O O O Si Si O O O Si O Si Si Si Si O O Si O O O O O O O Si Si O O Si Si O Si O O O O O O O Hf O O O O O O Hf Hf Hf Hf Hf Hf Hf O O Hf Hf Hf Hf Hf Hf Hf Hf Hf Hf O O O O O Hf O O O Hf O O Hf O O O O O O O O O O O O O Hf O O Hf O O O O O Hf O O O O O Ge O O Ge Pa O O O O Ge Pa O O O O O O O Ge Ge O O O O Ge", "tags": "0000011001100101111111111000100010000001101111100111010010010100111111102211121211121211122221211111122122122111212211122212221222112222111221121111111111111111111111111", "positions_angstrom": [[9.438, 1.567, 7.185], [3.667, 6.087, 7.344], [10.252, 8.343, 5.564], [7.912, 2.169, 7.338], [0.241, 3.894, 8.466], [0.601, 8.943, 11.409], [6.862, 1.125, 14.817], [0.986, 3.529, 7.092], [6.335, 0.138, 7.099], [6.721, 5.951, 11.397], [4.331, 6.643, 14.855], [3.45, 8.221, 8.868], [4.907, 9.695, 5.207], [9.569, 2.241, 11.049], [9.073, 8.654, 8.064], [8.205, 4.243, 12.641], [0.395, 3.141, 11.39], [5.764, 0.812, 11.36], [0.117, 4.663, 10.867], [8.718, 6.585, 13.757], [2.118, 8.863, 11.981], [6.544, 7.253, 10.469], [2.642, 1.346, 10.347], [0.859, 6.416, 14.076], [9.774, 4.776, 9.457], [6.342, 1.71, 7.454], [2.511, 9.424, 8.277], [1.383, 8.343, 5.768], [6.472, 5.212, 14.247], [2.467, 2.821, 7.215], [5.47, 8.047, 7.148], [5.261, 2.635, 6.638], [6.225, 1.895, 9.023], [9.355, 0.16, 6.404], [1.267, 4.969, 6.418], [10.402, 2.577, 6.329], [9.43, 6.233, 8.804], [3.481, 10.419, 5.619], [10.253, 1.352, 8.579], [2.253, 0.018, 9.462], [5.56, 6.699, 9.289], [2.72, 5.62, 6.098], [5.222, 5.334, 15.236], [8.261, 4.303, 9.907], [8.221, 0.147, 10.075], [5.951, 8.67, 11.053], [6.92, 10.131, 14.18], [7.583, 8.795, 5.819], [6.082, 9.27, 6.284], [5.508, 2.111, 10.412], [10.071, 7.462, 13.914], [9.381, 7.732, 9.312], [2.229, 6.995, 5.334], [0.157, 10.457, 11.013], [9.071, 9.065, 6.475], [2.196, 9.582, 5.049], [10.144, 3.743, 17.733], [1.453, 8.596, 7.374], [3.56, 4.339, 5.431], [8.061, 7.808, 10.23], [3.37, 10.364, 7.26], [0.272, 8.094, 10.054], [4.518, 7.212, 8.156], [3.714, 2.834, 6.118], [8.845, 4.47, 15.305], [6.097, 3.42, 11.148], [8.07, 5.125, 14.021], [7.348, 4.448, 11.26], [7.354, 9.223, 15.432], [9.675, 0.909, 10.121], [10.185, 8.311, 12.56], [3.457, 1.497, 5.188], [0.177, 9.796, 21.924], [3.681, 2.023, 22.133], [4.606, 0.352, 16.203], [10.399, 1.579, 19.251], [4.795, 0.234, 18.998], [7.18, 0.55, 23.513], [8.787, 3.371, 20.318], [7.176, 9.796, 21.926], [1.7, 3.973, 15.424], [5.798, 5.535, 19.555], [10.082, 8.443, 15.176], [5.428, 6.957, 23.944], [7.047, 3.3, 19.231], [3.679, 0.549, 23.512], [3.65, 9.145, 19.599], [7.107, 9.826, 19.859], [1.409, 7.128, 18.498], [1.928, 8.388, 22.409], [8.929, 3.141, 22.429], [8.926, 4.515, 23.898], [1.929, 1.7, 23.948], [9.782, 1.732, 17.261], [5.428, 8.387, 22.409], [0.312, 10.073, 19.571], [2.535, 0.139, 16.547], [8.891, 8.618, 16.754], [6.502, 6.686, 18.022], [3.94, 5.177, 19.929], [3.62, 1.919, 19.358], [7.177, 5.807, 23.523], [3.678, 5.807, 23.523], [5.487, 8.556, 20.319], [8.927, 6.956, 23.944], [5.427, 9.761, 23.876], [10.231, 1.947, 15.336], [1.926, 4.515, 23.898], [5.429, 3.139, 22.43], [3.367, 6.952, 19.302], [3.963, 2.172, 9.949], [10.394, 8.453, 18.227], [0.178, 5.806, 23.522], [3.365, 4.306, 18.254], [3.676, 4.547, 21.944], [0.179, 0.55, 23.512], [7.124, 1.23, 19.372], [2.244, 1.11, 14.635], [0.862, 5.561, 19.455], [0.177, 4.548, 21.942], [5.428, 4.515, 23.897], [7.178, 4.549, 21.943], [1.673, 8.513, 20.185], [0.178, 2.025, 22.133], [8.931, 9.76, 23.877], [1.927, 6.956, 23.942], [5.147, 3.108, 20.276], [3.678, 7.271, 22.127], [0.177, 7.27, 22.125], [8.928, 8.386, 22.409], [7.913, 5.005, 18.342], [5.106, 7.958, 17.212], [1.93, 3.139, 22.429], [8.929, 1.699, 23.951], [7.178, 7.27, 22.126], [7.18, 2.025, 22.134], [5.64, 5.357, 16.779], [2.364, 0.374, 19.682], [0.192, 3.69, 19.728], [5.431, 1.7, 23.951], [1.929, 9.762, 23.877], [2.112, 3.137, 20.296], [8.996, 9.351, 20.266], [3.673, 9.795, 21.924], [4.014, 3.421, 16.896], [2.894, 2.042, 17.34], [7.326, 8.571, 18.29], [3.739, 7.723, 16.199], [6.455, 0.8, 16.919], [8.121, 6.726, 16.682], [2.428, 6.536, 16.632], [7.816, 10.019, 12.816], [0.751, 0.223, 17.332], [9.042, 5.086, 16.974], [3.409, 9.975, 13.269], [8.594, 0.084, 17.291], [0.873, 3.108, 12.919], [2.968, 0.897, 11.876], [0.078, 6.07, 16.825], [5.332, 2.649, 17.793], [5.398, 9.694, 13.688], [1.502, 2.46, 10.425], [1.114, 2.523, 14.531], [1.264, 5.652, 15.579], [2.786, 8.903, 17.669], [2.922, 8.963, 15.158], [7.824, 2.524, 17.36], [4.335, 3.906, 15.252], [7.026, 10.09, 11.262]]}, "structure_after_r2SCAN": {"cell_angstrom": [10.5, 10.5, 29.0], "elements": "Si O O O O Si O Si O O O O O O O O Si O O O O Si Si O Si Si Si Si O O O O O O O O O Si O O O Si Si O O O Si O Si Si Si Si O O Si O O O O O O O Si Si O O Si Si O Si O O O O O O O Hf O O O O O O Hf Hf Hf Hf Hf Hf Hf O O Hf Hf Hf Hf Hf Hf Hf Hf Hf Hf O O O O O Hf O O O Hf O O Hf O O O O O O O O O O O O O Hf O O Hf O O O O O Hf O O O O O Ge O O Ge Pa O O O O Ge Pa O O O O O O O Ge Ge O O O O Ge", "tags": "0000011001100101111111111000100010000001101111100111010010010100111111102211121211121211122221211111122122122111212211122212221222112222111221121111111111111111111111111", "positions_angstrom": [[9.438, 1.567, 7.185], [3.667, 6.087, 7.344], [10.252, 8.343, 5.564], [7.912, 2.169, 7.338], [0.241, 3.894, 8.466], [0.345, 8.901, 11.535], [6.322, 0.982, 14.786], [0.986, 3.529, 7.092], [6.335, 0.138, 7.099], [6.614, 6.02, 11.398], [3.672, 6.294, 14.601], [3.45, 8.221, 8.868], [4.907, 9.695, 5.207], [9.406, 2.232, 10.968], [9.073, 8.654, 8.064], [7.882, 4.163, 12.596], [0.226, 3.088, 11.401], [5.771, 0.968, 11.375], [0.021, 4.618, 10.876], [8.1, 6.527, 13.737], [1.788, 8.914, 12.249], [6.492, 7.295, 10.422], [2.556, 1.279, 10.416], [0.2, 6.209, 14.071], [9.724, 4.765, 9.446], [6.342, 1.71, 7.454], [2.511, 9.424, 8.277], [1.383, 8.343, 5.768], [5.902, 4.955, 14.097], [2.467, 2.821, 7.215], [5.47, 8.047, 7.148], [5.261, 2.635, 6.638], [6.151, 1.896, 9.005], [9.355, 0.16, 6.404], [1.267, 4.969, 6.418], [10.402, 2.577, 6.329], [9.43, 6.233, 8.804], [3.481, 10.419, 5.619], [10.253, 1.352, 8.579], [2.179, -0.026, 9.485], [5.559, 6.658, 9.248], [2.72, 5.62, 6.098], [4.607, 5.019, 15.038], [8.173, 4.358, 9.876], [8.121, 0.122, 10.021], [5.88, 8.745, 10.851], [6.449, 10.005, 14.077], [7.583, 8.795, 5.819], [6.082, 9.27, 6.284], [5.386, 2.164, 10.358], [9.495, 7.35, 13.89], [9.348, 7.722, 9.318], [2.229, 6.995, 5.334], [-0.029, 10.424, 11.071], [9.071, 9.065, 6.475], [2.196, 9.582, 5.049], [9.38, 3.54, 17.684], [1.453, 8.596, 7.374], [3.56, 4.339, 5.431], [8.025, 7.78, 10.216], [3.37, 10.364, 7.26], [0.195, 8.075, 10.136], [4.518, 7.212, 8.156], [3.714, 2.834, 6.118], [8.236, 4.356, 15.255], [5.856, 3.579, 10.956], [7.524, 5.019, 13.943], [7.169, 4.501, 11.164], [6.71, 9.098, 15.385], [9.576, 0.879, 10.09], [9.805, 8.21, 12.564], [3.457, 1.497, 5.188], [-0.644, 9.625, 21.866], [2.861, 1.851, 22.074], [3.878, 0.314, 15.701], [9.633, 1.363, 19.19], [3.612, 0.009, 18.392], [6.359, 0.379, 23.455], [7.951, 3.132, 20.233], [6.355, 9.625, 21.868], [1.068, 3.763, 15.521], [4.998, 5.316, 19.424], [9.448, 8.282, 15.189], [4.607, 6.786, 23.886], [6.232, 3.098, 19.129], [2.859, 0.377, 23.454], [2.8, 8.972, 19.562], [6.381, 9.584, 19.784], [0.65, 6.953, 18.421], [1.108, 8.216, 22.351], [8.108, 2.969, 22.37], [8.106, 4.343, 23.84], [1.109, 1.529, 23.89], [9.079, 1.5, 17.181], [4.608, 8.216, 22.35], [-0.466, 9.878, 19.605], [1.982, -0.143, 16.722], [8.189, 8.451, 16.722], [5.737, 6.463, 17.894], [3.134, 4.978, 19.848], [2.761, 1.785, 19.256], [6.357, 5.635, 23.465], [2.857, 5.636, 23.464], [4.672, 8.516, 20.227], [8.107, 6.784, 23.886], [4.606, 9.59, 23.817], [9.483, 1.855, 15.242], [1.106, 4.343, 23.839], [4.609, 2.968, 22.371], [2.586, 6.766, 19.298], [3.838, 2.115, 9.924], [9.64, 8.306, 18.217], [-0.643, 5.635, 23.464], [2.637, 4.136, 18.14], [2.856, 4.376, 21.885], [-0.642, 0.379, 23.454], [6.07, 0.939, 19.228], [1.543, 0.932, 14.665], [0.091, 5.368, 19.406], [-0.643, 4.377, 21.884], [4.607, 4.344, 23.839], [6.358, 4.377, 21.884], [0.869, 8.317, 20.186], [-0.642, 1.854, 22.075], [8.11, 9.588, 23.818], [1.106, 6.785, 23.884], [4.319, 2.896, 20.178], [2.858, 7.099, 22.069], [-0.643, 7.098, 22.067], [8.108, 8.214, 22.351], [7.131, 4.779, 18.248], [4.313, 7.702, 17.056], [1.11, 2.968, 22.37], [8.109, 1.528, 23.892], [6.357, 7.098, 22.068], [6.36, 1.853, 22.076], [4.95, 5.149, 16.595], [1.553, 0.234, 19.754], [-0.621, 3.523, 19.677], [4.611, 1.528, 23.893], [1.109, 9.59, 23.819], [1.317, 2.992, 20.198], [8.219, 9.071, 20.245], [2.853, 9.624, 21.866], [3.214, 3.24, 16.747], [2.104, 1.899, 17.255], [6.518, 8.36, 18.2], [3.096, 7.328, 15.917], [5.711, 0.662, 16.784], [7.429, 6.548, 16.66], [1.769, 6.303, 16.548], [7.52, 9.958, 12.846], [0.086, 0.105, 17.149], [8.334, 4.915, 16.936], [3.008, 10.097, 13.559], [7.854, -0.107, 17.34], [0.518, 3.029, 12.973], [2.927, 0.851, 11.937], [-0.605, 5.893, 16.829], [4.58, 2.473, 17.61], [5.001, 9.554, 13.447], [1.396, 2.376, 10.543], [0.461, 2.339, 14.563], [0.552, 5.427, 15.567], [1.858, 8.65, 17.766], [2.323, 8.746, 15.194], [7.062, 2.29, 17.324], [3.703, 3.613, 15.096], [6.898, 10.148, 11.215]]}, "run_times": ["melt and quench of 2 cells with the learned potential PET-MAD, 64 runs (169 atoms): 3,075 to 6,263 s each on 4 vCPUs (AMD EPYC, Intel Xeon).", "r²SCAN relaxation, 128 runs (169 atoms): 196 to 2,552 s each on 16 vCPUs (AMD EPYC, Intel Xeon).", "HSE06 single point, 4 runs (169 atoms): 433 to 587 s each on 16 vCPUs (AMD EPYC)."]}